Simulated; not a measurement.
{"formula": "NdRhSn", "space_group": "P-62m", "property": "Mössbauer parameters", "of": {"nucleus": "119Sn"}, "method": {"name": "r²SCAN", "program": "our DFT code", "known_error": "In our tests its isomer shifts missed 27 measured ones by 0.12 mm/s on average, and its splittings were typically a quarter off, and too large for tin(II)."}, "notes": ["The parameters are for atoms at rest. Velocities are for the γ ray of 23.87 keV. The splitting has the sign of eQVzz, for the excited level's tabulated quadrupole moment Q of −132 mb (Stone, IAEA, INDC(NDS)-0833, 2021).", "The isomer shift is against CaSnO₃ or SnO₂, from the density at the nucleus by a straight line that is fitted to the measured shifts of 27 sites. How well it ranks similar crystals hasn't been tested. Any hyperfine field from the 4f moments of Nd is left out.", "Spin–orbit coupling is left out, which can move the gradients at and beside Sn. In our tests it moved some heavy elements' by next to nothing, and Bi's in Bi₂Se₃ by over half.", "Where the asymmetry is near 1, the signs and Vzz's axis say little.", "The remaining notes are on the crystal's structure and ground state.", "Nd is calculated as trivalent, with its 4f electrons held in the core, so their moment and levels are left out. Its PAW file is pslibrary's, regenerated with an added f projector that was set by agreement with VASP.", "The ground state's values with spin–orbit coupling are our DFT code's without it, plus the changes that VASP finds in r²SCAN, since our DFT code can't add it with our PAW files that hold 4f electrons in the core."], "caution": "The crystal's structure or ground state is in some doubt; see the notes after the results.", "values": {"sites": {"Sn": {"isomer_shift_mm_per_s": 1.74, "quadrupole_splitting_mm_per_s": 0.75, "Vzz_1e21_V_per_m2": -8.16, "asymmetry": 0.84, "Vzz_axis": "along c"}}}, "structure": {"cell": {"a": 7.447, "c": 4.165}, "sites": [["Nd", "3f", 0.4136, 0, 0], ["Rh", "1a", 0, 0, 0], ["Rh", "2d", "1/3", "2/3", 0.5], ["Sn", "3g", 0.7513, 0, 0.5]], "relaxed_in": "r²SCAN", "starting_structure": "a calculated one from the Materials Project"}, "ground_state": {"method": "r²SCAN", "program": "our DFT code", "energy_above_hull_meV_per_atom": 0, "magnetic_order_without_4f_moments": "none"}, "notes_on_the_results": {"notes": ["By Löwdin's projections, Sn's valence shell holds 1.34 s and 2.84 p electrons, of which the p orbital along the axis of Vzz holds 1.02 electrons, and the two across it 0.91 each on average. These counts move charge from anions to cations, so they compare only between sites with like neighbours, and to about 0.03 electron. In our tests an imbalance of under 0.2 electron followed the gradient poorly. In a few test crystals an s electron was worth about +3.6 mm/s of shift, and a p electron −0.4.", "The remaining notes are on the crystal's structure and ground state.", "Learned potentials relaxed some other structures of this formula and put them higher, and DFT didn't calculate them, so one may still be lower."]}, "run_times": {"this_property": ["Our DFT code, r²SCAN single point with electric field gradients (9 atoms, 2,420 k-points): 19 s on 16 vCPUs (AMD EPYC).", "Our DFT code, r²SCAN single point with electric field gradients (9 atoms, 1,215 k-points): 37 s on 4 vCPUs (AMD EPYC).", "Our DFT code, r²SCAN single point (9 atoms, 588 k-points): 38 s on 4 vCPUs (AMD EPYC).", "Together these used 10 vCPU-minutes."]}}